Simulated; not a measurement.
{"formula": "FrSeO2Cl", "space_group": "P2_1/m", "property": "spin–orbit splittings at the band edges", "method": {"name": "r²SCAN with spin–orbit coupling", "program": "dft", "known_error": "In our tests on 11 semiconductors with no atom heavier than tellurium, r²SCAN's split-off energies were typically 5% under the measured ones (in Carrier and Wei, arXiv:cond-mat/0403409), while its gaps are usually too narrow, and its spin splittings have had only one test against measurement (Sakano et al., arXiv:1205.3005)."}, "notes": ["The bands, and so the gap, were made self-consistent with spin–orbit coupling, with no atom moved.", "The crystal has an inversion, which with time reversal keeps every level twofold, so no band's spins are split.", "Coordinates of k are in the reciprocal axes of the conventional cell.", "The remaining notes are on the crystal's structure and ground state.", "Nearly all the compounds of Fr from which the hull is built are copies of like elements' compounds, so a missing competing phase is likelier than usual.", "The gap in r²SCAN+rVV10 is typically 20 to 30% too narrow, by our tests."], "structure": {"cell": {"a": 5.285, "b": 6.271, "c": 8.009, "beta": 96.09}, "sites": [["Fr", "2e", 0.2264, 0.25, 0.3151], ["Se", "2e", 0.2906, 0.25, 0.8122], ["Cl", "2e", 0.7661, 0.25, 0.9135], ["O", "4f", 0.2741, 0.0403, 0.6899]], "relaxed_in": "r²SCAN+rVV10", "starting_structure": "a guess, made by putting other elements into another crystal's structure, with its cell estimated from like compounds, by learned potentials and a fit to DFT's volumes"}, "values": {"r²SCAN_gap_without_the_coupling_eV": 2.38, "r²SCAN_gap_with_the_coupling_eV": 2.37, "valence_top_at": "near k = (0.5, 0.28, −0.5)", "conduction_bottom_at": "zone-boundary point k = (0.5, 0, 0)", "valence_spin_splitting_meV": 0, "valence_spin_splitting_coefficient_α_eV_Å": 0, "conduction_spin_splitting_meV": 0, "conduction_spin_splitting_coefficient_α_eV_Å": 0}, "ground_state": {"method": "r²SCAN+rVV10", "program": "dft", "energy_above_hull_meV_per_atom": 20, "magnetic_order": "none"}, "notes_on_the_results": {"notes": ["Without the coupling, neither edge is a threefold level that lies clear of the other bands, so no split-off energy is given."]}, "run_times": {"this_property": ["r²SCAN single point, 2 runs (10 atoms): 15 s (36 k-points) and 43 s (140 k-points) on 4 vCPUs (Intel Xeon).", "r²SCAN single point with band energies, 2 runs (10 atoms, 36 k-points): 15 s (bands at 19 k-points) and 30 s (bands at 68 k-points) on 4 vCPUs (Intel Xeon).", "r²SCAN+SOC single point with band energies (10 atoms, 36 k-points, with a search for the band edges over many further k-points): 5.5 min on 16 vCPUs (Intel Xeon).", "Together these used 94 vCPU-minutes."]}}